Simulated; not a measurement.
{"series": "The hops that limit the travel of guests with a vacancy of Ca in fluorite-type CaF2, at the charge -3", "what_changes": "the guest", "about": "These values are gathered from the members' own records, and the series may have further members that aren't given here. A pair of members is compared in the methods that have both. The methods disagree on it if two put it in opposite orders, each by more than any stated margin, and it's otherwise too close to tell if one is within that margin. Signs are counted likewise. A percentage is null where the mean size is within the margin. Agreement between methods doesn't show that they're right.", "quantities": [{"quantity": "the migration volume, in Å³", "methods_and_checks": ["Plane-wave PAW DFT, from supercells' stresses, with each method on its own lattice. This kind missed its check against measurements. The main methods missed five measured migration volumes, all small, by 93% of their mean size on average. Only one was in a host with a gap, germanium, where r²SCAN has the right sign but over twice the size. No saddle's anisotropy was checked. A migration volume can depend on the supercell's size, mostly in oxides and Ge. In r²SCAN a larger supercell changed 13 of 77 migration volumes by over 10% and 0.5 Å³, with a median of 19% among those. Ten of them were among the 32 in oxides, and two among the five in Ge."], "members": [{"member": "Li on a site of Ca paired with a vacancy of Ca", "note": "The atom that moves most is Ca. The guest and the vacancy have formal charges of one sign, so the pair may not stay together.", "r²SCAN": 7.6, "HSE06": 8.3, "PBEsol": 8.1}, {"member": "Na on a site of Ca paired with a vacancy of Ca", "note": "The atom that moves most is Ca. The guest and the vacancy have formal charges of one sign, so the pair may not stay together. In the search this pair lay above its separated parts at every Fermi level, so it isn't bound, and would last only while they can't move.", "r²SCAN": 10.1, "HSE06": 11.0, "PBEsol": 10.5}], "agreement": {"margin": 0.7, "all methods": {"on_each_member's_sign": {"agree": 2, "disagree": 0}, "on_each_pair's_order": {"agree": 1, "disagree": 0}}, "HSE06 against r²SCAN": {"on_each_member's_sign": {"agree": 2, "disagree": 0}, "on_each_pair's_order": {"agree": 1, "disagree": 0}, "mean_difference": 0.8, "mean_absolute_difference_as_percent_of_the_mean_size": 9.0, "mean_absolute_difference_in_changes_between_members_as_percent_of_their_mean_size": 8.0}, "PBEsol against r²SCAN": {"on_each_member's_sign": {"agree": 2, "disagree": 0}, "on_each_pair's_order": {"agree": 1, "disagree": 0}, "mean_difference": 0.45, "mean_absolute_difference_as_percent_of_the_mean_size": 5.1, "mean_absolute_difference_in_changes_between_members_as_percent_of_their_mean_size": 4.0}}}]}